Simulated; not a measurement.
{"material": "amorphous Hf₀.₆La₀.₄O₁.₈ on Ge", "family": "amorphous insulators on silicon, germanium and other cubic channels", "design": {"channel": "Ge", "host": "Hf", "guest": "La", "share": 0.4, "nitrogen": 0}, "what": "one periodic stack of amorphous Hf₀.₆La₀.₄O₁.₈ and Ge(001), with two interfaces", "formula": "Hf24La16Ge88O88", "method": "A stack is periodic, with two abrupt interfaces on Ge(001), and has no native oxide, interlayer, hydrogen or fixed charge. The insulator has just enough extra anions to take the electrons of the faces' cut bonds. The insulator was melted and quenched between the faces by the learned potential PET-MAD, with every mass set to 25 u, under restraints that keep the channel whole, its back bonds free of anions, the anions apart and the film unpolarised. Then r²SCAN relaxed it for up to about eight steps at one k-point, with the channel's inner planes held, and lined up the two sides by the potentials at their atoms. The insulator's edges are medians over 6 cells of the glass alone, which PET-MAD quenched and r²SCAN relaxed. They are from PBE0 with 1/ε∞ of exact exchange, in one snapshot of PET-MAD's zero-point and 300 K vibrations. The channel's edges are HSE06's at r²SCAN's lattice, with the valence edge raised as spin–orbit coupling raises r²SCAN's. The code is our DFT code, but for the channel's lattice and spin–orbit shift and the glass's ε∞, which are VASP's.", "check_against_measurements": {"summary": "This method failed its check, against internal photoemission from one group on 12 channels and photoemission from seven groups on silicon. Between channels, a change in the insulator's conduction edge over the channel's valence edge was 0.68 eV off (root mean square), where 0.5 was allowed and predicting no change gives 0.70. A change of insulator was 0.69 eV off for electrons, against 0.64, and 0.87 for holes, against 0.92. Without silica, both were about twice as far off as predicting no change. Against internal photoemission, the conduction edges of insulators other than silica lay 0.5 eV too low on silicon, on average, and 0.5 eV too high on germanium. Barriers for holes were 0.7 eV too high on average, and Al₂O₃'s and HfO₂'s on silicon 0.9 to 2.3 eV too high. Nine of the alloy channels weren't compared, SiGe among them. The channel's gap, which the barrier for electrons subtracts, is unchecked, as are the density, the permittivity and the bonds.", "properties": {}}, "caveats": ["The potential feels no long-range field, and it sets where the ions near the interface end up, and so the interface's dipole. Melting eight pairs again in r²SCAN moved their mean barriers by up to 0.7 eV, and the standard errors leave that out.", "A stack has a gap if r²SCAN gives it over 0.3 eV at its one k-point. The others are averaged in, and the mean is unsound if they are the majority.", "By our own rule, a cell is partly crystallised if its cations' strongest Bragg peak is over half a perfect crystal's. Glassy ones have 0.15 to 0.4 of it, and some lie between.", "The hybrid's gaps of these glasses can miss those of real films by about 2 eV either way. Silica's is 9.9 eV against a measured 8.9 (Afanas'ev and Stesmans, 2000)."], "against_photoemission": "This very pair wasn't compared. In the check's Hf₂La₂O₇ on Ge, the insulator's conduction edge over the channel's valence edge is 0.71 eV above one group's measured value, and the barrier for holes is 0.65 eV below what follows from that group's gap of the insulator. This design may miss by another amount.", "this_stack": {"electron_barrier_ev": 3.265, "hole_barrier_ev": 1.952, "r2scan_gap_at_one_k_point_ev": 0.559}, "mean_of_all_stacks": {"electron_barrier_ev": 2.794, "hole_barrier_ev": 2.423, "percent_with_a_gap": 70.0}, "partly_crystallised": false, "strongest_bragg_peak_of_the_cations": 0.289, "mean_atom_of_the_channel_faces": {"bonds_to_insulator_anions": 1.938, "bonds_to_insulator_cations": 0.0, "bonds_along_the_face": 0.0, "share_with_under_four_bonds": 0.062}, "largest_force_left_ev_angstrom": 0.111, "quench_ps": 13.8, "structure_from_learned_potential": {"lattice_angstrom": [[11.361, 0.0, 0.0], [0.0, 11.361, 0.0], [0.0, 0.0, 31.155]], "sites_fractional": [["Ge", 0.9829, 0.9822, 0.4541], ["Ge", 0.2874, 0.2624, 0.4478], ["Ge", 0.0296, 0.5199, 0.4666], ["Ge", 0.2459, 0.7428, 0.4725], ["Ge", 0.5232, 0.0239, 0.4501], ["Ge", 0.7436, 0.2225, 0.4539], ["Ge", 0.4846, 0.4797, 0.4536], ["Ge", 0.7656, 0.776, 0.453], ["Ge", 0.1287, 0.3803, 0.4137], ["Ge", 0.3879, 0.1262, 0.4017], ["Ge", 0.1345, 0.8641, 0.4153], ["Ge", 0.3658, 0.6303, 0.4149], ["Ge", 0.6301, 0.3698, 0.4109], ["Ge", 0.8796, 0.1192, 0.4068], ["Ge", 0.6255, 0.8758, 0.4064], ["Ge", 0.8828, 0.6206, 0.4162], ["Ge", 0.0036, 0.2545, 0.3664], ["Ge", 0.2469, 0.9963, 0.3659], ["Ge", 0.0022, 0.7494, 0.3673], ["Ge", 0.2512, 0.5027, 0.366], ["Ge", 0.5089, 0.257, 0.3614], ["Ge", 0.7503, 0.001, 0.3625], ["Ge", 0.4951, 0.7457, 0.3662], ["Ge", 0.7537, 0.501, 0.3677], ["Ge", 0.125, 0.125, 0.3191], ["Ge", 0.375, 0.375, 0.3191], ["Ge", 0.125, 0.625, 0.3191], ["Ge", 0.375, 0.875, 0.3191], ["Ge", 0.625, 0.125, 0.3191], ["Ge", 0.875, 0.375, 0.3191], ["Ge", 0.625, 0.625, 0.3191], ["Ge", 0.875, 0.875, 0.3191], ["Ge", 0.0, 0.0, 0.2735], ["Ge", 0.25, 0.25, 0.2735], ["Ge", 0.0, 0.5, 0.2735], ["Ge", 0.25, 0.75, 0.2735], ["Ge", 0.5, 0.0, 0.2735], ["Ge", 0.75, 0.25, 0.2735], ["Ge", 0.5, 0.5, 0.2735], ["Ge", 0.75, 0.75, 0.2735], ["Ge", 0.125, 0.375, 0.2279], ["Ge", 0.375, 0.125, 0.2279], ["Ge", 0.125, 0.875, 0.2279], ["Ge", 0.375, 0.625, 0.2279], ["Ge", 0.625, 0.375, 0.2279], ["Ge", 0.875, 0.125, 0.2279], ["Ge", 0.625, 0.875, 0.2279], ["Ge", 0.875, 0.625, 0.2279], ["Ge", 0.0, 0.25, 0.1823], ["Ge", 0.25, 0.0, 0.1823], ["Ge", 0.0, 0.75, 0.1823], ["Ge", 0.25, 0.5, 0.1823], ["Ge", 0.5, 0.25, 0.1823], ["Ge", 0.75, 0.0, 0.1823], ["Ge", 0.5, 0.75, 0.1823], ["Ge", 0.75, 0.5, 0.1823], ["Ge", 0.125, 0.125, 0.1367], ["Ge", 0.375, 0.375, 0.1367], ["Ge", 0.125, 0.625, 0.1367], ["Ge", 0.375, 0.875, 0.1367], ["Ge", 0.625, 0.125, 0.1367], ["Ge", 0.875, 0.375, 0.1367], ["Ge", 0.625, 0.625, 0.1367], ["Ge", 0.875, 0.875, 0.1367], ["Ge", 0.0083, 0.995, 0.0923], ["Ge", 0.2545, 0.2438, 0.0884], ["Ge", 0.0043, 0.4976, 0.0889], ["Ge", 0.2561, 0.7451, 0.0895], ["Ge", 0.501, 0.9981, 0.0869], ["Ge", 0.7543, 0.2479, 0.0907], ["Ge", 0.5049, 0.4972, 0.0915], ["Ge", 0.7484, 0.7528, 0.0909], ["Ge", 0.1357, 0.3749, 0.042], ["Ge", 0.3719, 0.1142, 0.0379], ["Ge", 0.1295, 0.8685, 0.0455], ["Ge", 0.3879, 0.6223, 0.0442], ["Ge", 0.6332, 0.3773, 0.0458], ["Ge", 0.8902, 0.127, 0.0484], ["Ge", 0.6315, 0.8748, 0.0403], ["Ge", 0.8791, 0.6322, 0.0472], ["Ge", 0.019, 0.2384, 0.9972], ["Ge", 0.2201, 0.9993, 0.9918], ["Ge", 0.9945, 0.7579, 0.9986], ["Ge", 0.2877, 0.4782, 0.9979], ["Ge", 0.499, 0.2615, 0.0015], ["Ge", 0.7981, 0.977, 0.0037], ["Ge", 0.5192, 0.7328, 0.9947], ["Ge", 0.7418, 0.5263, 0.002], ["La", 0.2963, 0.0952, 0.7229], ["O", 0.3526, 0.4997, 0.8481], ["O", 0.0495, 0.3731, 0.5963], ["Hf", 0.6551, 0.1005, 0.9177], ["O", 0.9553, 0.9305, 0.852], ["O", 0.9442, 0.7991, 0.7428], ["O", 0.2405, 0.1906, 0.574], ["O", 0.5545, 0.9636, 0.5955], ["O", 0.1037, 0.3804, 0.8347], ["La", 0.6676, 0.3149, 0.5569], ["O", 0.6382, 0.6341, 0.9757], ["O", 0.2637, 0.8931, 0.7135], ["La", 0.9902, 0.0574, 0.9139], ["La", 0.8741, 0.2315, 0.7319], ["La", 0.3438, 0.6937, 0.7069], ["Hf", 0.7107, 0.4759, 0.7637], ["O", 0.4588, 0.9791, 0.7756], ["O", 0.4711, 0.7076, 0.5604], ["O", 0.4049, 0.2525, 0.8336], ["Hf", 0.7609, 0.7539, 0.749], ["Hf", 0.4465, 0.3656, 0.7744], ["O", 0.1085, 0.1113, 0.9815], ["La", 0.7418, 0.9291, 0.5507], ["O", 0.1342, 0.6094, 0.8594], ["O", 0.2074, 0.9296, 0.9418], ["O", 0.0294, 0.9226, 0.6555], ["O", 0.8018, 0.2731, 0.502], ["O", 0.8133, 0.5026, 0.9532], ["O", 0.0326, 0.3674, 0.6937], ["O", 0.0522, 0.6929, 0.953], ["O", 0.7459, 0.1307, 0.5899], ["O", 0.8144, 0.1264, 0.8782], ["O", 0.8615, 0.89, 0.4736], ["Hf", 0.5082, 0.8721, 0.8958], ["O", 0.7961, 0.4262, 0.7093], ["O", 0.4839, 0.0515, 0.6796], ["O", 0.903, 0.081, 0.7878], ["O", 0.1484, 0.8571, 0.8047], ["O", 0.4958, 0.7823, 0.654], ["Hf", 0.9191, 0.4868, 0.5781], ["O", 0.3861, 0.3656, 0.4719], ["O", 0.6701, 0.0885, 0.7898], ["O", 0.6194, 0.4757, 0.8938], ["O", 0.4377, 0.7655, 0.9481], ["O", 0.124, 0.7121, 0.6823], ["O", 0.6377, 0.1143, 0.4741], ["O", 0.2981, 0.9433, 0.5726], ["Hf", 0.5895, 0.0421, 0.7322], ["O", 0.8504, 0.5983, 0.7674], ["La", 0.6376, 0.4482, 0.6609], ["Hf", 0.721, 0.603, 0.9074], ["O", 0.5449, 0.2684, 0.6304], ["Hf", 0.0764, 0.264, 0.6451], ["O", 0.76, 0.682, 0.6843], ["O", 0.9216, 0.91, 0.5783], ["O", 0.2516, 0.5281, 0.946], ["O", 0.8449, 0.5631, 0.8666], ["O", 0.6966, 0.7503, 0.591], ["La", 0.9762, 0.5638, 0.7043], ["O", 0.3263, 0.4244, 0.5874], ["O", 0.7951, 0.3926, 0.6076], ["O", 0.3637, 0.5255, 0.763], ["La", 0.4394, 0.3647, 0.8975], ["La", 0.2313, 0.7257, 0.9163], ["O", 0.3813, 0.755, 0.7773], ["O", 0.2588, 0.3315, 0.7791], ["Hf", 0.4243, 0.8411, 0.5971], ["O", 0.6618, 0.882, 0.7183], ["O", 0.1011, 0.5918, 0.768], ["Hf", 0.3435, 0.0817, 0.5369], ["La", 0.0909, 0.776, 0.6072], ["Hf", 0.2206, 0.2393, 0.8358], ["La", 0.0633, 0.2341, 0.5332], ["O", 0.7505, 0.957, 0.6416], ["O", 0.5724, 0.5089, 0.5888], ["O", 0.7914, 0.0653, 0.9572], ["O", 0.0158, 0.1451, 0.5947], ["O", 0.8071, 0.3477, 0.7926], ["O", 0.4435, 0.9835, 0.4954], ["O", 0.9033, 0.8775, 0.9783], ["Hf", 0.3263, 0.8932, 0.8096], ["O", 0.628, 0.6408, 0.7639], ["O", 0.4773, 0.1917, 0.7579], ["O", 0.6184, 0.7354, 0.8837], ["O", 0.7726, 0.8318, 0.8062], ["O", 0.1235, 0.6386, 0.4816], ["O", 0.7848, 0.5362, 0.5396], ["Hf", 0.6176, 0.1008, 0.6359], ["O", 0.981, 0.2744, 0.9439], ["O", 0.9716, 0.6189, 0.6128], ["O", 0.0158, 0.0635, 0.4986], ["O", 0.3711, 0.7839, 0.8622], ["Hf", 0.0847, 0.8704, 0.7128], ["O", 0.2419, 0.2975, 0.8965], ["La", 0.4933, 0.6339, 0.8214], ["O", 0.5975, 0.2154, 0.8704], ["Hf", 0.0655, 0.0172, 0.8045], ["O", 0.6984, 0.142, 0.6943], ["O", 0.5694, 0.2312, 0.9526], ["O", 0.2452, 0.1691, 0.4904], ["Hf", 0.4047, 0.5711, 0.6029], ["O", 0.6877, 0.7606, 0.5016], ["O", 0.6344, 0.9825, 0.8652], ["Hf", 0.364, 0.27, 0.6091], ["La", 0.7645, 0.3383, 0.86], ["O", 0.3989, 0.3731, 0.9803], ["O", 0.0902, 0.037, 0.7391], ["O", 0.2945, 0.7128, 0.615], ["Hf", 0.213, 0.5016, 0.8038], ["O", 0.439, 0.5403, 0.6623], ["O", 0.956, 0.1529, 0.672], ["O", 0.5691, 0.4073, 0.729], ["O", 0.2515, 0.2312, 0.6594], ["Hf", 0.6713, 0.8028, 0.6527], ["Hf", 0.5106, 0.1099, 0.8232], ["Hf", 0.7928, 0.997, 0.8283], ["O", 0.5533, 0.9782, 0.9435], ["Hf", 0.9124, 0.0334, 0.6253], ["O", 0.5582, 0.5216, 0.4999], ["Hf", 0.6399, 0.6289, 0.5446], ["La", 0.0895, 0.4383, 0.9048], ["O", 0.0824, 0.1339, 0.8538], ["La", 0.9798, 0.701, 0.8185], ["O", 0.2453, 0.0749, 0.8005], ["O", 0.4117, 0.9971, 0.8587], ["O", 0.0054, 0.4495, 0.5159], ["O", 0.4648, 0.1864, 0.5607], ["O", 0.5824, 0.4288, 0.811]]}, "structure_after_r2scan": {"lattice_angstrom": [[11.361, 0.0, 0.0], [0.0, 11.361, 0.0], [0.0, 0.0, 31.155]], "sites_fractional": [["Ge", 0.9765, 0.9775, 0.4569], ["Ge", 0.2778, 0.2661, 0.4495], ["Ge", 0.0181, 0.5155, 0.4682], ["Ge", 0.2358, 0.7363, 0.4779], ["Ge", 0.5127, 0.0262, 0.4522], ["Ge", 0.7383, 0.2208, 0.456], ["Ge", 0.4809, 0.4792, 0.455], ["Ge", 0.7543, 0.777, 0.4555], ["Ge", 0.1224, 0.3822, 0.414], ["Ge", 0.3801, 0.1287, 0.4034], ["Ge", 0.1322, 0.8628, 0.4146], ["Ge", 0.3613, 0.634, 0.4144], ["Ge", 0.6278, 0.3699, 0.4102], ["Ge", 0.8757, 0.1189, 0.4072], ["Ge", 0.6184, 0.8785, 0.408], ["Ge", 0.8745, 0.6222, 0.4181], ["Ge", 0.0022, 0.2528, 0.3664], ["Ge", 0.245, 0.9956, 0.3659], ["Ge", 0.999, 0.7478, 0.3683], ["Ge", 0.2499, 0.5023, 0.3667], ["Ge", 0.5055, 0.2541, 0.3624], ["Ge", 0.7473, 0.9987, 0.3635], ["Ge", 0.4943, 0.7452, 0.366], ["Ge", 0.7527, 0.5011, 0.3675], ["Ge", 0.125, 0.125, 0.3191], ["Ge", 0.375, 0.375, 0.3191], ["Ge", 0.125, 0.625, 0.3191], ["Ge", 0.375, 0.875, 0.3191], ["Ge", 0.625, 0.125, 0.3191], ["Ge", 0.875, 0.375, 0.3191], ["Ge", 0.625, 0.625, 0.3191], ["Ge", 0.875, 0.875, 0.3191], ["Ge", 0.0, 0.0, 0.2735], ["Ge", 0.25, 0.25, 0.2735], ["Ge", 0.0, 0.5, 0.2735], ["Ge", 0.25, 0.75, 0.2735], ["Ge", 0.5, 0.0, 0.2735], ["Ge", 0.75, 0.25, 0.2735], ["Ge", 0.5, 0.5, 0.2735], ["Ge", 0.75, 0.75, 0.2735], ["Ge", 0.125, 0.375, 0.2279], ["Ge", 0.375, 0.125, 0.2279], ["Ge", 0.125, 0.875, 0.2279], ["Ge", 0.375, 0.625, 0.2279], ["Ge", 0.625, 0.375, 0.2279], ["Ge", 0.875, 0.125, 0.2279], ["Ge", 0.625, 0.875, 0.2279], ["Ge", 0.875, 0.625, 0.2279], ["Ge", 0.0, 0.25, 0.1823], ["Ge", 0.25, 0.0, 0.1823], ["Ge", 0.0, 0.75, 0.1823], ["Ge", 0.25, 0.5, 0.1823], ["Ge", 0.5, 0.25, 0.1823], ["Ge", 0.75, 0.0, 0.1823], ["Ge", 0.5, 0.75, 0.1823], ["Ge", 0.75, 0.5, 0.1823], ["Ge", 0.125, 0.125, 0.1367], ["Ge", 0.375, 0.375, 0.1367], ["Ge", 0.125, 0.625, 0.1367], ["Ge", 0.375, 0.875, 0.1367], ["Ge", 0.625, 0.125, 0.1367], ["Ge", 0.875, 0.375, 0.1367], ["Ge", 0.625, 0.625, 0.1367], ["Ge", 0.875, 0.875, 0.1367], ["Ge", 0.0042, 0.9982, 0.093], ["Ge", 0.2525, 0.2442, 0.0892], ["Ge", 0.0005, 0.4993, 0.0901], ["Ge", 0.252, 0.7481, 0.0907], ["Ge", 0.4974, 0.0004, 0.088], ["Ge", 0.751, 0.2509, 0.0915], ["Ge", 0.5018, 0.5, 0.0923], ["Ge", 0.745, 0.7539, 0.0914], ["Ge", 0.128, 0.3732, 0.0441], ["Ge", 0.3668, 0.1137, 0.0383], ["Ge", 0.1226, 0.8695, 0.0467], ["Ge", 0.3793, 0.623, 0.0456], ["Ge", 0.628, 0.3791, 0.0465], ["Ge", 0.8816, 0.1261, 0.0492], ["Ge", 0.6218, 0.8743, 0.0414], ["Ge", 0.8731, 0.6305, 0.0478], ["Ge", 0.0149, 0.2326, 0.0001], ["Ge", 0.213, 0.9979, 0.9931], ["Ge", 0.9847, 0.7606, 0.0006], ["Ge", 0.2764, 0.4786, 0.0009], ["Ge", 0.4898, 0.2656, 0.0045], ["Ge", 0.7853, 0.9779, 0.0055], ["Ge", 0.5078, 0.7333, 0.9964], ["Ge", 0.7348, 0.5267, 0.0023], ["La", 0.2716, 0.1008, 0.7255], ["O", 0.3279, 0.5075, 0.8533], ["O", 0.0291, 0.3673, 0.5968], ["Hf", 0.634, 0.1064, 0.919], ["O", 0.9309, 0.9361, 0.8535], ["O", 0.9216, 0.7971, 0.744], ["O", 0.2154, 0.1829, 0.5759], ["O", 0.5429, 0.9502, 0.6036], ["O", 0.0812, 0.3835, 0.8393], ["La", 0.6333, 0.3095, 0.5548], ["O", 0.6311, 0.6388, 0.9787], ["O", 0.2565, 0.8921, 0.7296], ["La", 0.9634, 0.0625, 0.9149], ["La", 0.8477, 0.2362, 0.7331], ["La", 0.3372, 0.6851, 0.7107], ["Hf", 0.684, 0.4826, 0.7639], ["O", 0.441, 0.9849, 0.7763], ["O", 0.4567, 0.7061, 0.5607], ["O", 0.3811, 0.2575, 0.8355], ["Hf", 0.7362, 0.7604, 0.7492], ["Hf", 0.4218, 0.3699, 0.7763], ["O", 0.1005, 0.1068, 0.9823], ["La", 0.7393, 0.9339, 0.5561], ["O", 0.1094, 0.6131, 0.8627], ["O", 0.2102, 0.9243, 0.9445], ["O", 0.0383, 0.915, 0.6634], ["O", 0.796, 0.2709, 0.5038], ["O", 0.7977, 0.5027, 0.9522], ["O", 0.0035, 0.3682, 0.6947], ["O", 0.039, 0.6953, 0.9549], ["O", 0.6943, 0.133, 0.5821], ["O", 0.7912, 0.135, 0.8799], ["O", 0.8555, 0.8866, 0.4749], ["Hf", 0.4839, 0.8812, 0.8966], ["O", 0.7701, 0.4328, 0.71], ["O", 0.4594, 0.0602, 0.6803], ["O", 0.8834, 0.0903, 0.7899], ["O", 0.1209, 0.8578, 0.8013], ["O", 0.4774, 0.7751, 0.6564], ["Hf", 0.8989, 0.4842, 0.5807], ["O", 0.3826, 0.3652, 0.4728], ["O", 0.6482, 0.0983, 0.7905], ["O", 0.5906, 0.4902, 0.8956], ["O", 0.4268, 0.7645, 0.9501], ["O", 0.1215, 0.707, 0.6899], ["O", 0.6267, 0.1187, 0.4751], ["O", 0.2843, 0.939, 0.5742], ["Hf", 0.5659, 0.0519, 0.7324], ["O", 0.8223, 0.6041, 0.7689], ["La", 0.6152, 0.4399, 0.6608], ["Hf", 0.6972, 0.6126, 0.9096], ["O", 0.5202, 0.2704, 0.6295], ["Hf", 0.0518, 0.2633, 0.6477], ["O", 0.7393, 0.6953, 0.685], ["O", 0.9208, 0.8958, 0.5858], ["O", 0.2358, 0.5261, 0.9495], ["O", 0.8161, 0.5705, 0.8675], ["O", 0.6827, 0.7555, 0.5928], ["La", 0.9521, 0.5662, 0.7069], ["O", 0.3107, 0.4184, 0.5859], ["O", 0.7708, 0.3877, 0.6045], ["O", 0.3379, 0.5283, 0.7666], ["La", 0.4167, 0.3674, 0.9001], ["La", 0.2195, 0.7211, 0.9162], ["O", 0.3713, 0.7513, 0.7809], ["O", 0.233, 0.3361, 0.7823], ["Hf", 0.4067, 0.8346, 0.5988], ["O", 0.6413, 0.894, 0.7176], ["O", 0.0735, 0.5925, 0.7727], ["Hf", 0.3179, 0.0782, 0.5377], ["La", 0.0765, 0.7609, 0.615], ["Hf", 0.1979, 0.2424, 0.8388], ["La", 0.0383, 0.2311, 0.5363], ["O", 0.7444, 0.969, 0.6409], ["O", 0.5588, 0.5104, 0.5884], ["O", 0.7699, 0.0614, 0.9585], ["O", 0.988, 0.1398, 0.599], ["O", 0.7837, 0.3569, 0.7932], ["O", 0.4269, 0.9877, 0.496], ["O", 0.8906, 0.8787, 0.9812], ["Hf", 0.3059, 0.8941, 0.8056], ["O", 0.6026, 0.6478, 0.7648], ["O", 0.4513, 0.1968, 0.7593], ["O", 0.5988, 0.746, 0.8857], ["O", 0.7494, 0.8427, 0.8058], ["O", 0.1186, 0.6296, 0.4813], ["O", 0.785, 0.5617, 0.5408], ["Hf", 0.5965, 0.1037, 0.6357], ["O", 0.9685, 0.2748, 0.9488], ["O", 0.9524, 0.6028, 0.6221], ["O", 0.0082, 0.0503, 0.5031], ["O", 0.349, 0.7891, 0.8632], ["Hf", 0.079, 0.8591, 0.7239], ["O", 0.2205, 0.2986, 0.8999], ["La", 0.4763, 0.6356, 0.8264], ["O", 0.5713, 0.221, 0.8728], ["Hf", 0.0428, 0.0217, 0.8064], ["O", 0.6746, 0.1513, 0.6938], ["O", 0.5598, 0.2391, 0.9555], ["O", 0.226, 0.1769, 0.4915], ["Hf", 0.3894, 0.5646, 0.6022], ["O", 0.6709, 0.7691, 0.5028], ["O", 0.6115, 0.9895, 0.8665], ["Hf", 0.3387, 0.2654, 0.6104], ["La", 0.7345, 0.3488, 0.8599], ["O", 0.3869, 0.3745, 0.984], ["O", 0.0697, 0.0337, 0.7415], ["O", 0.2789, 0.7057, 0.615], ["Hf", 0.1882, 0.5064, 0.8081], ["O", 0.4185, 0.5315, 0.6615], ["O", 0.9435, 0.1467, 0.6778], ["O", 0.5409, 0.4129, 0.7305], ["O", 0.2263, 0.2345, 0.6614], ["Hf", 0.6498, 0.8156, 0.6537], ["Hf", 0.4868, 0.1151, 0.8242], ["Hf", 0.7689, 0.0053, 0.8285], ["O", 0.5255, 0.9887, 0.9444], ["Hf", 0.9186, 0.0146, 0.6348], ["O", 0.5576, 0.5172, 0.5007], ["Hf", 0.6308, 0.6357, 0.547], ["La", 0.0681, 0.4399, 0.909], ["O", 0.0606, 0.1364, 0.8571], ["La", 0.9501, 0.7024, 0.8206], ["O", 0.2211, 0.0802, 0.8026], ["O", 0.3878, 0.0008, 0.8577], ["O", 0.9924, 0.4463, 0.5172], ["O", 0.4394, 0.1764, 0.563], ["O", 0.5598, 0.4316, 0.8127]]}, "definitions": "The barrier for holes is the channel's valence edge less the insulator's, and that for electrons is the insulator's conduction edge less the channel's. By our own rule, the glass's valence edge passes over one filled level for every 20 anions, which in oxides usually puts it 0.2 to 0.7 eV under the highest, and with nitrogen can put it further. Its conduction edge passes over up to as many empty levels that are spread over fewer than ten atoms.", "run_times": ["r²SCAN and HSE06 on the channel's crystal in our DFT code (8 atoms): 44 s on 16 vCPUs (Intel Xeon).", "melt, quench and vibrations of the glass with PET-MAD, 6 runs (98 atoms): 1,473 to 1,861 s each on 4 vCPUs (AMD EPYC).", "r²SCAN relaxation of the glass in our DFT code, 6 runs (98 atoms): 194 to 507 s each on 16 vCPUs (AMD EPYC, Intel Xeon).", "levels of the glass in our DFT code, once with HSE06 and twice with dielectric-dependent PBE0, 6 runs (98 atoms): 481 to 1,260 s each on 16 vCPUs (AMD EPYC, Intel Xeon).", "melt and quench of the insulator on the channel with PET-MAD, 10 runs (216 atoms): 519 to 1,538 s each on 16 vCPUs (AMD EPYC, Intel Xeon).", "r²SCAN relaxation of the stack in our DFT code, 10 runs (216 atoms): 278 to 706 s each on 16 vCPUs (AMD EPYC, Intel Xeon)."]}